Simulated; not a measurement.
{"material": "amorphous Ge₅₅Zr₂₈Si₁₇ oxide", "family": "optical oxide films and glasses", "design": {"base": "Ge", "second": "Si", "second_percent": 17, "third": "Zr", "third_percent": 28, "fourth": null, "fourth_percent": 0}, "nominal_atomic_percent": {"Ge": 18.33, "O": 66.67, "Si": 5.67, "Zr": 9.33}, "method": "One cell of this glass, which learned potentials quenched from the melt and DFT then relaxed. One cell's values scatter about the glass's. Springs kept the hot anions from pairing. So fast a quench leaves more disorder than a real glass has, and the composition may really crystallise or unmix. VASP then calculated the cells in r²SCAN+rVV10 at one k-point, without spin. A cell counts as relaxed if no force is over 0.15 eV/Å. A learned potential proposes how the ions follow a strain or a field, and directions in which it slides are pinned. That can leave one cell's modulus a fifth too high. The moduli are Voigt's averages, an upper bound. Neighbours are counted within 1.32 times the cation's usual distance to its three nearest anions, and their means are over the cations. The mean bond length averages each kind of bond's median. The formation energy is from the elements' crystals and molecules, whose runs had their own cutoff and k-meshes, with no correction. The electrons' responses are plain r²SCAN's. The spectrum is of independent electrons on a finer mesh, with the empty bands raised by HSE06's shift. Tauc's line is fitted where α is 30,000 to 200,000 per cm, and no gap is given where it ends well below the cells' lowest transitions. The index is at 633 nm, from ε∞ in a finite field, with that spectrum's dispersion.", "check_against_measurements": {"summary": "Against measurements on dense films and bulk glasses of oxides and oxynitrides, this method's mean error, and its root-mean-square error in a change, were: density 1% low and 5% (45 cases); Young's modulus 18% low and 21% (29 cases); index 1% high and 3% (34 cases); dielectric constant κ 3% low and 37% (76 cases); Tauc gap 13% low and 23% (31 cases, and 1 with no value). Over amorphous materials of all sorts, they were 1% high and 2% for 50 bond lengths, and 1% high and 13% for 53 coordination numbers. No formation energy or thermal conductivity was compared.", "properties": {"density": {"bar": "met", "least_change_taken_as_resolved": "12%"}, "Young's modulus": {"bar": "missed, with an error in a change of 21% (23% among films), against a bar of 11% and 64% for predicting no change", "least_change_taken_as_resolved": "26%"}, "refractive index": {"bar": "missed, with an error in a change of 4.1% among films, against a bar of 3.5% and 19% for predicting no change", "least_change_taken_as_resolved": "7%"}, "dielectric constant κ": {"bar": "missed, with an error in a change of 37% (45% among films), against a bar of 15% and 90% for predicting no change", "least_change_taken_as_resolved": "57%"}, "Tauc gap": {"bar": "missed, with an error in a change of 23%, against a bar of 9% and 39% for predicting no change", "least_change_taken_as_resolved": "26%"}, "mean bond length": {"bar": "missed, with an error in a change of 2.7% among films, against a bar of 2% and 22% for predicting no change", "least_change_taken_as_resolved": "4%"}, "mean coordination number": {"bar": "missed, with an error in a change of 13% (15% among films), against a bar of 10% and 69% for predicting no change", "least_change_taken_as_resolved": "17%"}}}, "atoms_in_the_cell": {"Ge": 18, "O": 66, "Si": 6, "Zr": 9}, "density_g_per_cm3": 3.766, "youngs_modulus_gpa": 60.299, "mean_coordination": 4.515, "mean_bond_length_angstrom": 1.852, "formation_energy_ev_per_atom": -2.438, "static_dielectric_constant": 7.983, "refractive_index": 1.73, "tauc_gap_ev": 5.399, "bulk_modulus_gpa": 39.445, "shear_modulus_gpa": 24.212, "electronic_dielectric_constant": 2.926, "hse06_gap_between_levels_at_gamma_ev": 5.132, "failures": [], "structure_from_the_learned_potential": {"cubic_cell_side_angstrom": 11.454, "positions_angstrom": {"Ge": [[7.13, 1.537, 4.465], [4.665, 9.968, 6.322], [6.909, 9.27, 1.597], [4.773, 0.056, 0.542], [4.123, 6.84, 9.807], [2.558, 4.342, 2.342], [2.061, 10.38, 3.378], [0.819, 5.488, 5.66], [8.842, 7.133, 0.682], [6.17, 7.921, 4.502], [5.873, 5.588, 7.689], [4.951, 9.778, 9.697], [9.079, 10.99, 3.278], [7.817, 7.917, 6.932], [10.966, 9.627, 5.446], [7.839, 10.606, 8.714], [0.246, 3.42, 0.823], [3.93, 1.403, 3.276]], "O": [[3.666, 0.82, 1.632], [4.753, 8.263, 10.553], [2.8, 0.339, 4.128], [8.017, 10.559, 1.991], [0.426, 6.43, 4.196], [0.83, 4.209, 2.288], [10.301, 0.611, 2.653], [7.836, 7.551, 5.165], [3.059, 5.697, 3.335], [6.687, 2.041, 6.112], [7.835, 9.625, 7.262], [8.129, 0.119, 4.617], [10.02, 3.672, 0.666], [6.187, 7.253, 7.175], [3.287, 9.137, 5.735], [2.946, 6.013, 10.772], [5.437, 5.746, 9.387], [1.476, 2.102, 7.47], [6.644, 8.029, 2.822], [1.006, 4.179, 10.905], [5.651, 1.228, 3.539], [8.617, 0.97, 11.215], [3.014, 8.976, 2.984], [8.973, 5.463, 3.729], [5.954, 9.491, 5.224], [1.09, 10.781, 2.02], [10.667, 1.104, 9.446], [6.618, 10.228, 9.903], [5.965, 1.2, 0.065], [1.864, 5.101, 8.132], [9.875, 9.602, 3.99], [9.532, 6.365, 10.69], [7.17, 4.495, 7.429], [3.21, 7.426, 8.434], [3.253, 3.519, 9.649], [7.877, 5.672, 1.068], [4.712, 6.956, 4.708], [7.492, 3.143, 0.98], [4.768, 0.226, 6.176], [7.449, 2.939, 10.005], [0.648, 1.744, 1.051], [8.796, 7.063, 8.033], [3.962, 10.952, 10.55], [4.166, 2.682, 5.598], [9.461, 4.228, 9.092], [11.052, 11.011, 6.449], [4.458, 5.019, 6.807], [0.476, 7.196, 8.66], [10.865, 5.287, 6.643], [10.395, 8.069, 5.906], [7.785, 0.817, 8.279], [5.949, 4.578, 3.763], [8.137, 2.676, 3.695], [2.101, 4.322, 5.539], [3.434, 3.11, 3.296], [10.786, 11.071, 0.201], [9.839, 7.58, 2.03], [7.685, 8.39, 0.302], [5.403, 10.057, 1.293], [4.747, 2.265, 8.003], [9.299, 10.335, 9.642], [4.701, 9.674, 8.013], [1.042, 9.418, 4.523], [1.786, 6.932, 6.318], [3.263, 3.982, 0.803], [9.753, 2.425, 6.937]], "Si": [[2.633, 4.404, 10.798], [5.099, 1.748, 6.554], [9.837, 0.17, 10.473], [11.423, 0.345, 1.488], [7.336, 1.956, 11.328], [1.846, 6.699, 7.981]], "Zr": [[2.962, 3.415, 7.648], [2.717, 7.716, 4.491], [8.112, 2.795, 7.964], [8.648, 4.426, 10.975], [4.249, 4.619, 4.775], [10.333, 5.992, 8.468], [7.637, 4.352, 2.78], [9.916, 7.121, 3.992], [11.188, 1.267, 7.53]]}}, "structure_relaxed_by_dft": {"cubic_cell_side_angstrom": 11.392, "positions_angstrom": {"Ge": [[7.167, 1.509, 4.413], [4.678, 9.84, 6.341], [6.929, 9.238, 1.563], [4.676, 0.087, 0.7], [4.1, 6.822, 9.759], [2.469, 4.359, 2.304], [2.118, 10.402, 3.371], [0.819, 5.443, 5.611], [8.854, 7.108, 0.651], [6.169, 7.837, 4.439], [5.807, 5.528, 7.622], [4.898, 9.777, 9.753], [9.095, 10.92, 3.29], [7.762, 7.838, 6.899], [10.956, 9.528, 5.439], [7.763, 10.549, 8.683], [0.182, 3.403, 0.796], [3.963, 1.483, 3.55]], "O": [[3.622, 0.763, 1.893], [4.745, 8.213, 10.547], [2.742, 0.379, 4.275], [8.026, 10.527, 1.994], [0.457, 6.404, 4.144], [0.74, 4.212, 2.267], [10.33, 0.619, 2.709], [7.818, 7.452, 5.136], [3.006, 5.719, 3.284], [6.701, 2.064, 6.052], [7.752, 9.541, 7.25], [8.167, 0.099, 4.652], [9.883, 3.606, 0.682], [6.107, 7.199, 7.113], [3.289, 9.025, 5.766], [2.872, 6.023, 10.688], [5.38, 5.685, 9.329], [1.447, 2.068, 7.431], [6.69, 7.964, 2.773], [0.914, 4.207, 10.815], [5.722, 1.163, 3.454], [8.455, 0.943, 11.159], [3.092, 8.998, 2.993], [8.976, 5.426, 3.68], [5.943, 9.385, 5.196], [1.131, 10.72, 1.994], [10.532, 1.188, 9.451], [6.57, 10.236, 9.924], [5.793, 1.26, 0.089], [1.782, 5.114, 8.113], [9.863, 9.5, 3.976], [9.535, 6.305, 10.607], [7.135, 4.478, 7.363], [3.227, 7.391, 8.353], [3.185, 3.51, 9.586], [7.851, 5.669, 1.035], [4.705, 6.871, 4.624], [7.378, 3.165, 0.935], [4.871, 0.155, 6.144], [7.339, 2.922, 9.908], [0.667, 1.748, 1.01], [8.714, 6.956, 8.005], [3.869, 10.901, 10.627], [4.245, 2.467, 5.26], [9.412, 4.173, 9.021], [11.006, 10.908, 6.448], [4.42, 4.902, 6.712], [0.465, 7.247, 8.591], [10.794, 5.244, 6.587], [10.356, 7.981, 5.909], [7.686, 0.806, 8.194], [5.971, 4.533, 3.734], [8.189, 2.633, 3.624], [2.105, 4.262, 5.524], [3.398, 3.18, 3.232], [10.671, 11.032, 0.243], [9.849, 7.559, 1.996], [7.71, 8.377, 0.25], [5.407, 9.999, 1.305], [4.653, 2.317, 7.806], [9.255, 10.303, 9.571], [4.645, 9.685, 8.058], [1.078, 9.371, 4.486], [1.787, 6.886, 6.261], [3.169, 3.989, 0.77], [9.708, 2.37, 6.85]], "Si": [[2.545, 4.42, 10.712], [5.119, 1.697, 6.437], [9.726, 0.197, 10.453], [0.002, 0.353, 1.493], [7.191, 1.956, 11.246], [1.827, 6.717, 7.924]], "Zr": [[2.87, 3.421, 7.615], [2.685, 7.691, 4.425], [8.076, 2.774, 7.883], [8.549, 4.398, 10.877], [4.247, 4.631, 4.66], [10.31, 5.953, 8.433], [7.652, 4.311, 2.731], [9.885, 7.095, 3.963], [11.1, 1.214, 7.526]]}}, "run_times": ["melt and quench on the learned potential PET-MAD-S 1.6 (with VASP's single points, to correct its pressure), 6 runs (99 to 102 atoms): 6,003 to 13,571 s each on 4 vCPUs (AMD EPYC).", "r²SCAN+rVV10 relaxation in VASP, 6 runs (99 to 102 atoms): 756 to 1,842 s each on 16 vCPUs (AMD EPYC, Intel Xeon).", "r²SCAN response to a field in VASP, 4 runs (99 to 102 atoms): 1,855 to 2,905 s each on 16 vCPUs (AMD EPYC, Intel Xeon).", "r²SCAN+rVV10 force constants in VASP, 4 runs (99 to 102 atoms): 1,032 to 1,454 s each on 16 vCPUs (AMD EPYC).", "r²SCAN+rVV10 elastic constants in VASP, 6 runs (99 to 102 atoms): 1,416 to 2,978 s each on 16 vCPUs (AMD EPYC, Intel Xeon).", "HSE06 levels in VASP, 4 runs (99 to 102 atoms): 261 to 354 s each on 16 vCPUs (AMD EPYC, Intel Xeon).", "r²SCAN optical spectrum in VASP, 4 runs (99 to 102 atoms): 711 to 1,590 s each on 16 vCPUs (AMD EPYC, Intel Xeon).", "r²SCAN response to a field in VASP (again, by damped steps, as the Born charges had missed their sum rule), 3 runs (99 to 102 atoms): 1,853 to 3,643 s each on 16 vCPUs (AMD EPYC, Intel Xeon)."]}